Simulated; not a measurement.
{"step": "CH3C(N)NCHO* + O* → CH3C(N)NCO* + OH*", "face": "Cu(111)", "about": "Part of a network of reactions for the thermal atomic layer deposition of Cu on itself. The slab was cut from the crystal at rev-vdW-DF2's lattice (a = 3.608 Å), and is 6.2 Å thick, with its lowest 50% of atoms held. In rev-vdW-DF2's tests of this slab with Cl, CO and an adatom, a finer k-mesh than the energies' moved an energy of adsorption by up to 0.02 eV (1.4%), a wider cell (where the site was the same) by 0.03 eV (2.2%), and more held layers by 0.04 eV (3.0%), where the percentages are of those energies' mean size.", "method": "Plane-wave PAW DFT in our DFT code. rev-vdW-DF2 made the structures and vibrations, from starts that learned potentials proposed, and r²SCAN+rVV10, optB88-vdW and RPBE are single points on those structures. optB88-vdW is close kin to rev-vdW-DF2, so their agreement shows little, and RPBE has no dispersion, so it binds large fragments too weakly. A star marks what is adsorbed. Each fragment is alone in its cell on a clean face, where a film that grows is crowded and rough. Energies are electronic, with no zero-point energy unless they say so. The slab is Cu64, with its lowest 32 atoms held, in a cell of 0.90 nm² by 22.5 Å, with a dipole correction. Its k-mesh is 2×2 shifted for structures and 4×4 shifted for energies, which are extrapolated from a Gaussian smearing of 0.2 eV. Each energy had a search for lower electronic states. rev-vdW-DF2's also tested for a magnet, and the other methods have spin only where it found one. Wavenumbers are with the slab held still, so by the reduced mass the stretch of a bond to one of its atoms is too low, by up to about half where that atom is much the lighter. Reactants and products are each at their lowest found, and apart, from runs that aren't among those timed here. Atoms count as bonded within 1.22 times the sum of their covalent radii plus 0.1 Å, and hollows of different stacking aren't told apart.", "search": "The learned potential PET-MAD began 18 scans and 40 guesses with the bonds half made, and refined the lowest, which it also tried at 24 other places. Another learned potential climbed from 32 copies of the lowest tops. DFT tried 3 of the lowest paths, and a lower one may exist. Moves between sites and conformers are taken to be faster than the step. One calculator jumped between all these structures, which is the likely cause of any warning on its trajectory's energy.", "known_errors": ["Against 15 barriers of small molecules on Ru, Rh, Ir and NiAl, derived from measurements (three are those of functionals that match molecular beams, one of them RPBE), the mean absolute error was 0.41 eV (46% of the mean size) in rev-vdW-DF2, 0.50 (55%) in r²SCAN+rVV10, 0.35 (39%) in optB88-vdW and 0.16 (18%) in RPBE. On average rev-vdW-DF2 put the 7 from the gas 0.56 eV (77%) too low, the 5 splittings on the surface 0.29 eV (31%) too low and the 3 recombinations 0.28 eV (22%) too high. In rev-vdW-DF2, 29 differences between them of over 0.2 eV (0.87 on average) were 58% off, and 86% had the right sign. So rev-vdW-DF2 missed our pass mark (0.2 eV and 25%, with differences under 50% off and 85% right in sign). RPBE met it. Trends between faces are barely tested. No measured case had a halogen, a precursor or a large ligand, or was on Mo or a silicide.", "A random 162 steps were searched again on PET-MAD alone, about three times as hard and from another seed. In rev-vdW-DF2 its top was over 0.1 eV lower (about 14% of a typical barrier) in 24, and that much higher in 11. Only 10 of the lower ones were converged saddles that lead to the products, and those were at most 0.5 eV lower.", "As a test of the program alone, VASP made r²SCAN+rVV10 single points on the same structures for 1099 steps of smaller fragments without spin. Its barriers differed from our DFT code's by a mean 0.004 eV (0.6% of their mean size), and by at most 0.03."], "outcome": "The top is a saddle that was converged on DFT's forces, with a negative curvature along its mode. DFT relaxations from its two sides gave the structures before and after it. Those could stop at 0.05 eV/Å, so either may be a shelf and no true minimum.", "top_above_the_reactants_eV": {"rev-vdW-DF2": 1.36, "r²SCAN+rVV10": 1.44, "optB88-vdW": 1.4, "RPBE": 1.55, "range": "0.19 eV, 13% of their mean size (0.08 eV without RPBE)"}, "reaction_energy_eV": {"rev-vdW-DF2": -0.04, "r²SCAN+rVV10": 0.1, "optB88-vdW": -0.03, "RPBE": -0.39, "range": "0.49 eV, 350% of their mean size (0.14 eV without RPBE)", "signs": "differ"}, "rates": {"about": "By transition-state theory, at kT/h over the highest in free energy of the top and the two sides, with no tunnelling, diffusion or count of equivalent paths. Where two fragments meet, a constant is per site, and is to be multiplied by both coverages. The adsorbate's atoms vibrate harmonically on a rigid slab, with imaginary modes and those under 50 cm⁻¹ raised to that, which understates the entropy of what is loosely bound.", "°C": [200, 300, 400], "forward": {"rev-vdW-DF2_zero_point_change_to_the_top_eV": -0.18, "rev-vdW-DF2_prefactor_over_the_top_at_300_°C_per_s": "7.2e+12", "log10_rate_constant_per_s": {"rev-vdW-DF2": [0.2, 2.5, 4.1], "r²SCAN+rVV10": [-0.6, 1.8, 3.5], "optB88-vdW": [-0.2, 2.1, 3.8], "RPBE": [-1.8, 0.8, 2.7], "range": [2.0, 1.7, 1.4], "range_without_RPBE": [0.8, 0.7, 0.6]}}, "backward": {"rev-vdW-DF2_zero_point_change_to_the_top_eV": -0.15, "rev-vdW-DF2_prefactor_over_the_top_at_300_°C_per_s": "9.3e+10", "log10_rate_constant_per_s": {"rev-vdW-DF2": [-2.3, 0.0, 1.6], "r²SCAN+rVV10": [-1.7, 0.5, 2.0], "optB88-vdW": [-2.7, -0.4, 1.3], "RPBE": [-8.1, -4.8, -2.5], "range": [6.4, 5.3, 4.5], "range_without_RPBE": [1.0, 0.9, 0.7]}}}, "in_rev-vdW-DF2": {"apart": {"CH3C(N)NCHO*": "N to 3 Cu; N to 1 Cu; O to 1 Cu", "O*": "O to 3 Cu", "CH3C(N)NCO*": "N to 3 Cu", "OH*": "O to 3 Cu"}, "along_the_path": {"before": {"eV_against_the_top_on_the_structures_mesh": -1.52, "parting_C8–H9_Å": 1.1, "forming_H9–O11_Å": 3.69, "bonded": "N to 3 Cu; N to 1 Cu; O to 1 Cu; O to 3 Cu"}, "top": {"eV_against_the_top_on_the_structures_mesh": 0.0, "parting_C8–H9_Å": 1.46, "forming_H9–O11_Å": 1.18, "bonded": "C to 1 Cu; N to 3 Cu; N to 1 Cu; O to 1 Cu; O to 3 Cu"}, "after": {"eV_against_the_top_on_the_structures_mesh": -1.33, "parting_C8–H9_Å": 4.24, "forming_H9–O11_Å": 0.97, "bonded": "N to 3 Cu; O to 3 Cu"}}, "at_the_top": {"bonds_to_the_slab_Å": {"C5–Cu(s)": [2.36], "N6–Cu(s)": [1.94, 1.99, 2.06], "N7–Cu(s)": [2.04], "O10–Cu(s)": [2.09], "O11–Cu(s)": [1.97, 1.97, 2.09]}, "own_bonds_Å": {"C1–C5": 1.5, "C5–N6": 1.32, "C5–N7": 1.4, "N7–C8": 1.36, "C8–O10": 1.26, "H9–O11": 1.18}, "bader_charge_e": -1.88, "bader_charges_e": {"C1": 0.02, "C5": 0.92, "N6": -1.18, "N7": -1.11, "C8": 1.05, "O10": -1.11, "O11": -1.04}, "work_function_eV": {"clean": 5.02, "with_it": 4.82}, "d_band_centre_of_the_bonded_atoms_when_clean_eV": -2.44, "largest_move_of_a_slab_atom_Å": 0.24, "wavenumbers_cm-1": "1434i 74 108 113 131 197 217 249 257 273 303 329 384 467 531 571 588 655 855 992 1001 1105 1203 1222 1292 1344 1355 1390 1418 1446 2952 3010 3057", "structure_Å": "C1 0.00 0.00 3.29; H2 -0.11 -1.09 3.33; H3 1.07 0.26 3.25; H4 -0.40 0.44 4.22; C5 -0.74 0.55 2.11; N6 -1.44 -0.24 1.31; N7 -0.72 1.93 1.86; C8 0.30 2.71 2.29; H9 1.62 2.10 2.13; O10 0.32 3.95 2.03; O11 2.43 1.72 1.35; Cu(s) -0.08 0.27 -0.15; Cu(s) -1.41 -1.91 0.24; Cu(s) -2.77 0.34 0.02; Cu(s) -1.49 2.52 0.06; Cu(s) -0.16 4.72 0.15; Cu(s) 2.43 0.22 0.09; Cu(s) 1.17 2.53 -0.12; Cu(s) 3.73 2.57 0.13"}}, "run_times": ["a search for a fragment's poses with the learned potential PET-MAD (74 atoms): 663 s on 16 vCPUs (Intel Xeon).", "a search for a step's saddles with the learned potential PET-MAD (75 atoms): 1,421 s on 16 vCPUs (Intel Xeon).", "rev-vdW-DF2 search for a saddle and its ends in our DFT code, with the learned potential PET-MAD choosing the steps (75 atoms): 3,119 s on 16 vCPUs (Intel Xeon).", "rev-vdW-DF2 relaxation of a slab in our DFT code (64 atoms): 33 s on 16 vCPUs (AMD EPYC).", "rev-vdW-DF2 single point on a slab in our DFT code, with a search for lower electronic states, 3 runs (64 to 75 atoms): 61 to 339 s each on 16 vCPUs (AMD EPYC, Intel Xeon).", "r²SCAN+rVV10 single point on a slab in our DFT code, with a search for lower electronic states, 2 runs (64 to 75 atoms): 156 to 269 s each on 16 vCPUs (AMD EPYC).", "optB88-vdW single point on a slab in our DFT code, with a search for lower electronic states, 2 runs (64 to 75 atoms): 51 to 255 s each on 16 vCPUs (AMD EPYC, Intel Xeon).", "RPBE single point on a slab in our DFT code, with a search for lower electronic states, 2 runs (64 to 75 atoms): 42 to 55 s each on 16 vCPUs (AMD EPYC).", "searches for saddles and their ends with a learned potential, and not DFT (75 atoms): 12 s on one shared H100.", "rev-vdW-DF2 force constants of an adsorbate by finite differences in our DFT code, 2 runs (75 atoms): 414 to 564 s each on 16 vCPUs (AMD EPYC, Intel Xeon)."]}